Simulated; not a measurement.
{"formula": "RbTl(SeH)2", "space_group": "I4/m", "property": "spin–orbit splittings at the band edges", "method": {"name": "r²SCAN with spin–orbit coupling", "program": "dft", "known_error": "In our tests on 11 semiconductors with no atom heavier than tellurium, r²SCAN's split-off energies were typically 5% under the measured ones (in Carrier and Wei, arXiv:cond-mat/0403409), while its gaps are usually too narrow, and its spin splittings have had only one test against measurement (Sakano et al., arXiv:1205.3005)."}, "notes": ["The bands, and so the gap, were made self-consistent with spin–orbit coupling, with no atom moved.", "The crystal has an inversion, which with time reversal keeps every level twofold, so no band's spins are split.", "Coordinates of k are in the reciprocal axes of the conventional cell.", "The remaining notes are on the crystal's structure and ground state.", "The gap in r²SCAN+rVV10 is typically 20 to 30% too narrow, by our tests.", "With spin–orbit coupling a gap in r²SCAN+rVV10 is usually too narrow, so it needn't be nearer the real one than the gap without."], "structure": {"cell": {"a": 7.863, "c": 9.012}, "sites": [["Rb", "4d", 0, 0.5, 0.25], ["Tl", "4e", 0, 0, 0.2218], ["H", "8h", 0.2432, 0.4131, 0], ["Se", "8h", 0.2239, 0.7543, 0]], "relaxed_in": "r²SCAN+rVV10", "starting_structure": "a calculated one, made by putting other elements into a structure from the Materials Project or the Crystallography Open Database and relaxing it with the learned potential PET-OMat"}, "values": {"r²SCAN_gap_without_the_coupling_eV": 2.01, "r²SCAN_gap_with_the_coupling_eV": 1.75, "valence_top_at": "zone-boundary point k = (0, 0, 1)", "conduction_bottom_at": "zone-boundary point k = (0, 0, 1)", "valence_spin_splitting_meV": 0, "valence_spin_splitting_coefficient_α_eV_Å": 0, "conduction_spin_splitting_meV": 0, "conduction_spin_splitting_coefficient_α_eV_Å": 0}, "ground_state": {"method": "r²SCAN+rVV10", "program": "dft", "energy_above_hull_meV_per_atom": 10, "magnetic_order": "none"}, "notes_on_the_results": {"notes": ["Without the coupling, neither edge is a threefold level that lies clear of the other bands, so no split-off energy is given."]}, "run_times": {"this_property": ["r²SCAN single point, 2 runs (12 atoms): 8 s (32 k-points) and 22 s (128 k-points) on 4 vCPUs (Intel Xeon).", "r²SCAN single point with band energies, 2 runs (12 atoms, 32 k-points): 11 s (bands at 3 k-points) and 25 s (bands at 44 k-points) on 4 vCPUs (Intel Xeon).", "r²SCAN+SOC single point with band energies (12 atoms, 32 k-points, with a search for the band edges over many further k-points): 12 s on 16 vCPUs (Intel Xeon).", "Together these used 7.6 vCPU-minutes."]}}